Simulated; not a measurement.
{"formula": "ZrTiFe", "space_group": "Imma", "property": "relaxed structure and formation energy", "method": {"name": "r²SCAN", "program": "dft", "known_error": "On magnetic metals in our tests, it missed measured formation enthalpies by 0.08 eV per atom and volumes by 2% on average. Its competing phases and elements may have used any of our builds. Put on one zero, their energies agreed within 0.13 meV per atom in nine of ten, but about one magnetic run in fifty ended in another state."}, "notes": ["A learned potential took the relaxation's first steps, and DFT finished it. No distortion of lower symmetry was looked for, except any that an order of spins or orbitals brings, so the crystal may be unstable against one.", "The hull is built from a list of measured and predicted phases of these elements, in the same method. Most of those were relaxed by a learned potential and then loosely by DFT, which in a few left the potential's cell as it was.", "In our tests the cohesive energies of 22 transition metals missed by 0.4 eV per atom on average, and a compound carries its elements' errors in proportion.", "The states at the Fermi level are averaged over about 0.1 eV.", "Our list of phases has no other structure of this formula, so none was compared.", "r²SCAN puts the magnetic metals Cr, Fe and Co too low in energy beside many of their compounds, so one that has been made can seem unstable, most of all where that element is among its competing phases. In our tests, the formation energies of CoSb, Co₂P, Zr₂Co, HfCo₂, FeGe, FeSi and Cr₃Si lay about 0.1 to 0.2 eV per atom above measured ones, but those of Pt's alloys with Cr or Fe (CrPt₃, FePt, FePt₃ and Fe₃Pt) lay about as far below.", "r²SCAN can give a metal moments that are too large, or that the real one lacks, and can choose the wrong order."], "values": {"formation_energy_eV_per_atom": -0.11, "energy_above_hull_meV_per_atom": 42, "cohesive_energy_eV_per_atom": 5.12, "band_gap_eV": 0.0, "states_at_fermi_level_per_eV_per_atom": 0.53, "unenhanced_sommerfeld_coefficient_mJ_per_K2_per_mol_of_atoms": 1.24, "density_g_per_cm3": 6.39, "volume_Å3_per_atom": 16.89, "magnetic_order": "ferrimagnetic", "kind_of_order_is_decided_in_this_method": true, "net_moment_μB_per_formula_unit": 0.21, "dimensions_of_bonding": 3, "is_polar": false, "nearest_neighbours_Å": {"Ti–Fe": 2.59, "Zr–Fe": 2.93}, "neighbours": {"Zr": "6 Fe (2 at 2.93 and 4 at 3.17 Å), 6 Ti (2 at 3.05 and 4 at 3.06 Å) and 4 Zr at 3.21 Å", "Ti": "4 Fe at 2.59 Å, 2 Ti at 2.73 Å and 6 Zr (2 at 3.05 and 4 at 3.06 Å) [icosahedron]", "Fe": "4 Ti at 2.59 Å, 2 Fe at 2.60 Å and 6 Zr (2 at 2.93 and 4 at 3.17 Å) [icosahedron]"}, "lowest_mixture_of_other_formulas": [{"formula": "TiFe", "space_group": "Pm-3m", "share_of_atoms": 0.667, "formation_energy_eV_per_atom": -0.228, "structure_is_from": "the Materials Project"}, {"formula": "Zr", "share_of_atoms": 0.333}], "energy_above_that_mixture_meV_per_atom": 42}, "structure": {"cell": {"a": 5.209, "b": 5.462, "c": 7.126}, "sites": [["Zr", "4e", 0, 0.25, 0.6178], ["Ti", "4a", 0, 0, 0], ["Fe", "4c", 0.25, 0.25, 0.25]], "relaxed_in": "r²SCAN", "before_relaxation": {"source": "a calculated one from the Alexandria database", "space_group": "Imma", "cell": {"a": 5.238, "b": 5.48, "c": 6.871}, "sites": [["Zr", "4e", 0, 0.25, 0.6134], ["Ti", "4a", 0, 0, 0], ["Fe", "4c", 0.25, 0.25, 0.25]]}}, "notes_on_the_results": {"notes": ["The formation energy is relative to ω-Zr (lower in r²SCAN than its usual form), ω-Ti (lower in r²SCAN than its usual form) and ferromagnetic bcc Fe."]}, "run_times": {"relaxation_and_ground_state": ["The learned potential PET-OMat, first guess at the structure, which DFT may not use (6 atoms): 8 s on 4 vCPUs (AMD EPYC).", "r²SCAN single point, 4 runs (6 atoms, spin-polarised): from 19 s (108 k-points) to 62 s (8×8×8 k-mesh, light settings) on 4 vCPUs, summing to 2.7 min.", "r²SCAN relaxation, 3 runs (spin-polarised): from 14 s (6 atoms, 432 k-points, 6 steps) to 61 s (24 atoms, 98 k-points, 5 steps) on 16 vCPUs (AMD EPYC), summing to 2.0 min.", "r²SCAN single point, 3 runs (6 atoms, light settings): from 16 s (8×8×8 k-mesh) to 27 s (8×8×8 k-mesh, spin-polarised) on 4 vCPUs, summing to 67 s.", "r²SCAN single point, 16 runs (spin-polarised): from 9 s (6 atoms, 10×10×10 k-mesh) to 77 s (24 atoms, 256 k-points) on 16 vCPUs, summing to 6.2 min.", "r²SCAN relaxation, 2 runs (6 atoms, spin-polarised): 59 s (432 k-points, 3 steps) and 2.6 min (7×7×7 k-mesh, 10 steps) on 16 vCPUs (AMD EPYC).", "r²SCAN single point with band energies (6 atoms, 1,024 k-points, bands at 348 k-points, spin-polarised): 17 s on 16 vCPUs (AMD EPYC).", "Together these used 3.5 vCPU-hours."]}}